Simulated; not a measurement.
{"formula": "K2IrAgH6", "space_group": "P-3m1", "property": "spin–orbit splittings at the band edges", "method": {"name": "r²SCAN with spin–orbit coupling", "program": "dft", "known_error": "In our tests on 11 semiconductors with no atom heavier than tellurium, r²SCAN's split-off energies were typically 5% under the measured ones (in Carrier and Wei, arXiv:cond-mat/0403409), while its gaps are usually too narrow, and its spin splittings have had only one test against measurement (Sakano et al., arXiv:1205.3005)."}, "notes": ["The bands, and so the gap, were made self-consistent with spin–orbit coupling, with no atom moved.", "The crystal has an inversion, which with time reversal keeps every level twofold, so no band's spins are split.", "The remaining notes are on the crystal's structure and ground state.", "The gap in r²SCAN is typically 20 to 30% too narrow, by our tests.", "With spin–orbit coupling a gap in r²SCAN is usually too narrow, so it needn't be nearer the real one than the gap without."], "caution": "Some of these results are doubtful; see the notes after them.", "values": {"r²SCAN_gap_without_the_coupling_eV": 3.06, "r²SCAN_gap_with_the_coupling_eV": 2.93, "valence_top_at": "Γ", "conduction_bottom_at": "L", "valence_spin_splitting_meV": 0, "valence_spin_splitting_coefficient_α_eV_Å": 0, "conduction_spin_splitting_meV": 0, "conduction_spin_splitting_coefficient_α_eV_Å": 0}, "structure": {"cell": {"a": 5.715, "c": 5.36}, "sites": [["K", "2d", "1/3", "2/3", 0.2127], ["Ir", "1a", 0, 0, 0], ["Ag", "1b", 0, 0, 0.5], ["H", "6i", 0.1415, 0.8585, 0.8271]], "relaxed_in": "r²SCAN", "starting_structure": "a calculated one from the Alexandria database"}, "ground_state": {"method": "r²SCAN", "program": "dft", "energy_above_hull_meV_per_atom": 31, "magnetic_order": "none"}, "notes_on_the_results": {"notes": ["Without the coupling, the valence edge at M has three levels within 438 meV. With it, the second pair of levels there lies 208 meV lower than the first, and the third 639 meV lower. The closest fit to one threefold level has a split-off energy of 384 meV. That doesn't count as a value, since levels so far apart may be unrelated, and fit by chance.", "Without the coupling, the conduction edge isn't a threefold level that lies clear of the other bands, so it gets no split-off energy."]}, "run_times": {"this_property": ["r²SCAN+SOC single point with band energies (10 atoms, 80 k-points, with a search for the band edges over many further k-points): 5 s on 16 vCPUs (Intel Xeon)."]}}